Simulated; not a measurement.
{"formula": "BaSr6Ca8", "space_group": "R-3", "property": "Bader charges", "method": {"name": "r²SCAN, with Bader's analysis of the density", "program": "our DFT code", "known_error": "In our tests on over 100 crystals, our DFT code's and VASP's mean charges of an element differed by 0.01 e in the median, and by about 0.3 e at most, in perchlorates, where our DFT code's match a calculation with all the electrons."}, "notes": ["A Bader charge is not an oxidation state: in a salt it's usually smaller, and in an alloy it also counts how the atoms share the space.", "Our own script averages the atoms' charges, and gives any maximum of the density on a bond between two like atoms of a non-metal or metalloid to those atoms.", "Electrons between the atoms, as in an electride, count as an atom's unless the density has a maximum there."], "caution": "Some of these results are doubtful; see the notes after them.", "values": {"mean_charges_e": {"Ba": 0.44, "Sr": null, "Ca": null}, "mean_basin_volumes_Å3": {"Ba": 48.8, "Sr": 44.4, "Ca": 46.8}, "electrons_outside_the_atoms_per_formula_unit": null}, "structure": {"cell": {"a": 7.178, "c": 50.69}, "sites": [["Ba", "3a", 0, 0, 0], ["Sr", "18f", 0.0002, 0.3373, 0.0692], ["Ca", "6c", 0, 0, 0.3332], ["Ca", "18f", 0.0006, 0.6657, 0.1359]], "relaxed_in": "r²SCAN", "starting_structure": "a calculated one from the Alexandria database"}, "ground_state": {"method": "r²SCAN", "program": "our DFT code", "energy_above_hull_meV_per_atom": 26, "magnetic_order": "antiferromagnetic"}, "notes_on_the_results": {"notes": ["The density has maxima away from the nuclei, whose 3.08 electrons per formula unit belong to no atom.", "Some are so faint that a small change of the density could remove them. Sr has +0.37 e with them and about +0.26 without and Ca has +0.05 e with them and about −0.25 without, so these charges are not settled.", "The basins leave out 9% of the cell, where the density is under 0.001 electrons per bohr³ or belongs to no atom.", "The remaining notes are on the crystal's structure and ground state.", "Only some starts reach its moments, and DFT often gives such a metal moments that the real one lacks, so this one's may not be real."]}, "run_times": {"this_property": ["Our DFT code, r²SCAN single point with Bader charges (30 atoms, 98 k-points, spin-polarised): 27 min on 16 vCPUs (AMD EPYC)."]}}